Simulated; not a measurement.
{"formula": "Na3Bi2MnS6", "space_group": "C2/m", "property": "relaxed structure and formation energy", "method": {"name": "r²SCAN", "program": "dft", "known_error": "On compounds other than oxides and halides in our tests, it missed measured formation enthalpies by 0.06 eV per atom and volumes by 1.6% on average. Its competing phases and elements may have used any of our builds. Put on one zero, their energies agreed within 0.13 meV per atom in nine of ten, but about one magnetic run in fifty ended in another state."}, "notes": ["A learned potential took the relaxation's first steps, and DFT finished it. No distortion of lower symmetry was looked for, except any that an order of spins or orbitals brings, so the crystal may be unstable against one.", "The values with spin–orbit coupling rest on a further run, with no atom moved and the spins started along c. All the others leave it out. In our tests on four compounds of Pb, formation energies lay 0.12 eV per atom below measured enthalpies on average without the coupling, and 0.03 below with it.", "The hull is built from a list of measured and predicted phases of these elements, in the same method. Most of those were relaxed by a learned potential and then loosely by DFT, which in a few left the potential's cell as it was.", "In our tests the cohesive energies of 22 transition metals missed by 0.4 eV per atom on average, and a compound carries its elements' errors in proportion.", "Without spin–orbit coupling, which lowers free atoms of Tl, Pb, Bi and Po, the cohesive energy is too high.", "A label such as Na1 counts that element's sites, in the structure's order.", "Our list of phases has no other structure of this formula, so none was compared.", "Without spin–orbit coupling, the gap in r²SCAN of a compound of Pb, Bi or Po can be far wider than the real one, as it is in PbTe and Bi₂Te₃.", "r²SCAN can choose the wrong magnetic order, or give one to a crystal that really has none."], "caution": "Some of these results are doubtful; see the notes after them.", "structure": {"cell": {"a": 6.783, "b": 11.845, "c": 7.016, "beta": 108.84}, "sites": [["Na", "2a", 0, 0, 0], ["Na", "4g", 0, 0.3284, 0], ["Bi", "4h", 0, 0.1695, 0.5], ["Mn", "2d", 0, 0.5, 0.5], ["S", "4i", 0.2841, 0, 0.7128], ["S", "8j", 0.2324, 0.3454, 0.7312]], "relaxed_in": "r²SCAN", "before_relaxation": {"source": "a calculated one from the Alexandria database", "space_group": "C2/m", "cell": {"a": 6.813, "b": 11.893, "c": 7.082, "beta": 108.91}, "sites": [["Na", "2a", 0, 0, 0], ["Na", "4g", 0, 0.3284, 0], ["Bi", "4h", 0, 0.1686, 0.5], ["Mn", "2d", 0, 0.5, 0.5], ["S", "4i", 0.2839, 0, 0.7111], ["S", "8j", 0.23, 0.3471, 0.728]]}}, "values": {"formation_energy_eV_per_atom": -0.92, "energy_above_hull_meV_per_atom": 48, "cohesive_energy_eV_per_atom": 3.32, "band_gap_eV": 0.09, "gap_is_direct": false, "least_direct_gap_eV": 0.18, "density_g_per_cm3": 4.57, "volume_Å3_per_atom": 22.23, "magnetic_order": "ferromagnetic", "kind_of_order_is_decided_in_this_method": false, "net_moment_μB_per_formula_unit": 4.0, "formation_energy_with_spin_orbit_eV_per_atom": -0.86, "band_gap_with_spin_orbit_eV": 0.07, "dimensions_of_bonding": 3, "is_polar": false, "nearest_neighbours_Å": {"Mn–S": 2.41, "Bi–S": 2.79, "Na–S": 2.83}, "neighbours": {"Na1": "6 S (4 at 2.83 and 2 at 3.21 Å) [NaS₆ octahedron, uneven bonds, angles 81 to 99°]", "Na2": "6 S (2 at 2.83, 2 at 2.90 and 2 at 2.98 Å) [NaS₆ octahedron, angles 76 to 99°]", "Bi": "6 S (2 at 2.79, 2 at 2.80 and 2 at 2.85 Å) [BiS₆ octahedron, angles 79 to 96°]", "Mn": "6 S (2 at 2.41 and 4 at 2.61 Å) [MnS₆ octahedron]", "S1": "1 Mn at 2.41 Å, 2 Bi at 2.85 Å and 3 Na (2 at 2.90 and 1 at 3.21 Å)", "S2": "1 Mn at 2.61 Å, 2 Bi at 2.79 and 2.80 Å and 3 Na (2 at 2.83 and 1 at 2.98 Å)"}, "shortest_distances_of_other_pairs_Å": {"Na–Na": 3.87, "Bi–Bi": 3.89, "Bi–Mn": 3.91, "Na–Bi": 3.98}, "lowest_mixture_of_other_formulas": [{"formula": "NaBiS2", "space_group": "R-3m", "share_of_atoms": 0.667, "formation_energy_eV_per_atom": -0.878, "structure_is_from": "the Materials Project"}, {"formula": "NaMnS2", "space_group": "Pmn2_1", "share_of_atoms": 0.333, "formation_energy_eV_per_atom": -1.146, "structure_is_by_analogy": true}], "energy_above_that_mixture_meV_per_atom": 48}, "notes_on_the_results": {"notes": ["Through its 6 S, each Na shares edges with 6 Na, 4 Bi and 2 Mn, and corners with 4 Bi and 2 Mn. Through its 6 S, Bi shares edges with 6 Na, 3 Bi and 3 Mn, and corners with 6 Na. Through its 6 S, Mn shares edges with 6 Na and 6 Bi, and corners with 6 Na.", "The formation energy is relative to bcc Na, rhombohedral Bi, antiferromagnetic δ-Mn (lower in r²SCAN than its usual form) and orthorhombic S₈.", "The magnetic order is undecided, since the lowest states are too close to rank with confidence.", "The gap depends on the order: in r²SCAN and on the same k-points, another state, with opposed spins and no net moment, has a gap that is 0.19 eV wider.", "The band gap is indirect, from a point near k = (0.17, 0, 0.19) to a point near k = (0.33, 0, −0.29). Both edges of the gap belong to the majority spin. The least direct gap within one spin lies at the zone-boundary point k = (0, 1, 0). Here k is in the reciprocal axes of the conventional cell.", "Spin–orbit coupling changes the gap by at most a third, and on average narrows the direct gaps by under a third of the least one, so the bands are taken not to be inverted by it."]}, "run_times": {"relaxation_and_ground_state": ["The learned potential PET-OMat, first guess at the structure, which DFT may not use (12 atoms): 10 s on 4 vCPUs (AMD EPYC).", "r²SCAN single point, 6 runs (12 atoms, spin-polarised): from 15 s (45 k-points, light settings) to 26 s (4×4×4 k-mesh, light settings) on 4 vCPUs (Intel Xeon), summing to 2.0 min.", "r²SCAN single point, 11 runs (spin-polarised): from 6 s (24 atoms, 24 k-points, light settings) to 80 s (48 atoms, 48 k-points) on 16 vCPUs, summing to 4.2 min.", "r²SCAN relaxation (12 atoms, 80 k-points, spin-polarised, 6 steps): 16 s on 16 vCPUs (Intel Xeon).", "r²SCAN single point with band energies, 4 runs (12 atoms, spin-polarised): from 14 s (45 k-points, bands at 18 k-points) to 22 s (192 k-points, bands at 68 k-points) on 16 vCPUs, summing to 69 s.", "r²SCAN+SOC single point with band energies, 2 runs (12 atoms, 45 k-points): 20 s (bands at 18 k-points) and 25 s (with a search for the band edges over many further k-points) on 16 vCPUs (Intel Xeon).", "Together these used 1.8 vCPU-hours."]}}